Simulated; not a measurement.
{"formula": "Sn2(OH)2Cl6·5H2O", "space_group": "C2/c", "property": "effective masses", "method": {"name": "r²SCAN+rVV10 without spin–orbit coupling or phonons, as the bare bands' conductivity masses, averaged over each edge's carriers at 300 K", "program": "The DFT code and BoltzTraP2 26.3.1"}, "notes": ["A carrier's mass is the harmonic mean over directions.", "The distance to the next band is the least at one k-point, among the states within 0.1 eV of the edge.", "Coordinates of k are in the reciprocal axes of the conventional cell.", "The remaining notes are on the crystal's structure and ground state.", "In a crystal of molecules, the gap in r²SCAN+rVV10 was typically 35 to 45% narrower than by G₀W₀ in our tests."], "caution": "Some of these results are doubtful; see the notes after them.", "values": {"electron_mass_mₑ": 0.8, "electron_masses_by_direction_mₑ": {"at 7° from a": 0.67, "along b": 0.82, "at 7° from the normal to the ab plane": 0.98}, "electron_density_of_states_mass_mₑ": 0.76, "effective_density_of_conduction_states_at_300_K_per_cm3": 1.7e+19, "conduction_bottom_at": "Γ", "distance_to_the_next_conduction_band_eV": 0.07, "hole_mass_mₑ": 8.1, "hole_masses_by_direction_mₑ": {"at 2° from the normal to the bc plane": 3.8, "along b": 12, "at 2° from c": 37}, "hole_density_of_states_mass_mₑ": 11, "effective_density_of_valence_states_at_300_K_per_cm3": 9e+20, "valence_top_at": "zone-boundary point k = (0.5, 0.5, 0)", "distance_to_the_next_valence_band_eV": 0.0}, "structure": {"cell": {"a": 12.204, "b": 7.137, "c": 16.81, "beta": 94.28}, "sites": [["Sn", "8f", 0.218, 0.1419, 0.0827], ["O", "4e", 0, 0.912, 0.25], ["O", "8f", 0.0533, 0.1895, 0.0347], ["O", "8f", 0.1008, 0.1044, 0.3742], ["O", "8f", 0.2469, 0.0958, 0.9637], ["H", "8f", 0.0098, 0.1691, 0.4309], ["H", "8f", 0.0377, 0.2862, 0.9947], ["H", "8f", 0.0504, 0.1697, 0.7245], ["H", "8f", 0.0679, 0.0361, 0.3271], ["H", "8f", 0.138, 0.2117, 0.3534], ["H", "8f", 0.1951, 0.016, 0.9303], ["Cl", "8f", 0.0905, 0.4285, 0.8799], ["Cl", "8f", 0.1598, 0.1731, 0.6035], ["Cl", "8f", 0.1778, 0.2818, 0.2048]], "relaxed_in": "r²SCAN+rVV10", "starting_structure": "a calculated one from the Materials Project"}, "ground_state": {"method": "r²SCAN+rVV10", "program": "dft", "energy_above_hull_meV_per_atom": 6, "magnetic_order": "none"}, "notes_on_the_results": {"on_the_method": {"known_error": "We have no test on crystals of molecules or on bands as narrow as its holes', whose masses depend strongly on the functional, and whose real carriers often hop as small polarons."}}, "run_times": {"this_property": ["r²SCAN+rVV10 single point with band energies, 6 runs (54 atoms, 16 k-points): from 23 s (bands at 26 k-points) to 3.3 min (bands at 320 k-points) on 16 vCPUs (Intel Xeon), summing to 9.5 min.", "BoltzTraP2, band interpolation and Boltzmann transport (54 atoms, 16 bands, 418 irreducible k-points): 17 s on 4 vCPUs (AMD EPYC).", "Together these used 2.6 vCPU-hours."]}}